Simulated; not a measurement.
{"formula": "NpSn2Cl8", "space_group": "C2/m", "property": "magnetic ordering temperature, exchange couplings and magnons", "method": {"name": "r²SCAN+rVV10 fit to collinear orders' energies, with a classical Monte Carlo", "program": "The DFT code and UppASD 6.0.2", "known_error": "Our tests had too few crystals with such spins to give its error."}, "notes": ["These values belong to the calculated collinear order, which may well not be the real one, and another order would have others.", "The couplings are from the energies of collinear orders, with the relaxed crystal held. 10 runs were made, in cells of up to 22 atoms. The k-meshes have 16 to 18 points.", "The Curie–Weiss temperature is much rougher than an ordering temperature, and can have the wrong sign where couplings compete.", "With the same couplings, quantum spins S would have mean-field and Curie–Weiss temperatures (S + 1)/S times as large as these classical ones.", "The remaining notes are on the crystal's structure and ground state.", "A partly filled 5f shell has several states in r²SCAN, and a calculation can end in one that is up to 0.1 eV per atom above the lowest, with another gap and another ranking of the magnetic orders.", "The ground state's moments on neptunium are the spins alone, without the orbital moments that spin–orbit coupling brings. The real moments on neptunium, and their order, may be quite different, or they may vanish.", "r²SCAN puts the filled 5f levels of neptunium too high and the empty ones too low, so the real gap may be much wider than r²SCAN's, as it was by 1.5 to 2 eV in our tests of three dioxides.", "With spin–orbit coupling a gap in r²SCAN+rVV10 is usually too narrow, so it needn't be nearer the real one than the gap without.", "r²SCAN+rVV10 can choose the wrong magnetic order, or give one to a crystal that really has none."], "caution": "Some of these results are doubtful; see the notes after them.", "structure": {"cell": {"a": 11.882, "b": 8.881, "c": 6.352, "beta": 107.87}, "sites": [["Np", "2a", 0, 0, 0], ["Sn", "4i", 0.3443, 0, 0.5659], ["Cl", "4i", 0.1245, 0, 0.7387], ["Cl", "4i", 0.4239, 0, 0.2182], ["Cl", "8j", 0.1487, 0.2003, 0.2432]], "relaxed_in": "r²SCAN+rVV10", "starting_structure": "a calculated one from the Alexandria database"}, "values": {"curie_temperature_K": null}, "ground_state": {"method": "r²SCAN+rVV10", "program": "dft", "energy_above_hull_meV_per_atom": 61, "magnetic_order": "ferromagnetic", "kind_of_order_is_decided_in_this_method": false}, "notes_on_the_results": {"notes": ["Because of the f moments of Np, none of the figures below is given as a value.", "They are fitted to E = −Σ J e·e over pairs of unit vectors, so a positive J favours parallel spins. There are 4 couplings, out to 8.9 Å, which take in those of longer bonds. The fit misses the energies by 0.00 meV per spin, where those energies span 0.39 meV per spin. The spins are Np 3.0 μB, by the orders' net moments. Spin–orbit coupling is left out, and the functional describes the f moments of Np badly, so what follows may be far from the truth.", "The chief couplings in meV, each with the first atom's number of such neighbours: Np–Np −0.05 (2 at 6.35 Å), +0.04 (4 at 7.42 Å), +0.06 (4 at 8.50 Å), +0.02 (2 at 8.88 Å).", "All of one atom's couplings add up to: Np +0.32 meV.", "Cooled in UppASD, the model ends in a spiral with a period of about 34 Å, under 0.01 meV per spin below this order. That gain is 1.1% of the cooled state's energy. In that state the Np–Np pairs at 6.35 Å that are parallel in this order have a mean cosine of +0.45, and the Np–Np pairs at 7.42 Å that are parallel in this order have a mean cosine of +0.77. The gain is under twice what the fit misses its own energies by, so it doesn't show which state is really lower.", "In a classical Monte Carlo (UppASD) the cooled state orders at 0.76 K, against 1.2 K in mean field. That state isn't the collinear order that was calculated. The order's stiffness depends on distant couplings, which stand in for all longer ones, so the Monte Carlo's figure is rough. The Curie–Weiss temperature is +1.2 K for these classical spins.", "The remaining notes are on the crystal's structure and ground state.", "The magnetic order is undecided, since the lowest states are too close to rank with confidence.", "The gap depends on the order: in r²SCAN+rVV10 and on the same k-points, another state, with opposed spins and no net moment, has a gap that is 0.06 eV wider."]}, "run_times": {"this_property": ["r²SCAN+rVV10 single point, 10 runs (22 atoms, spin-polarised): from 23 s to 1.8 min (both of those: 18 k-points) on 16 vCPUs, summing to 11 min.", "UppASD, classical Heisenberg Monte Carlo temperature scan with the model's ground state (1 spin and 6 couplings per cell, supercells of some thousands of spins): 37 s on 16 vCPUs (Intel Xeon).", "Together these used 3.2 vCPU-hours."]}}